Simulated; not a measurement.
{"material": "amorphous SiO₂/largely crystalline HfO₂ with an oxide layer of 75% Ce and 25% Al", "family": "dipole layers between amorphous silica and largely crystalline hafnia", "design": {"dopant": "Al", "codopant": "Ce", "share": 75}, "added_cations_1e14_per_cm2": {"Al": 1.81, "Ce": 5.44}, "method": "Learned potentials made this structure. NEP89 quenched the two films, and PET-MAD relaxed them, and then, with every mass set to 25 u, melted the middle of the stack at 5000 K, held it at 3200 K for 4.5 ps, cooled it to 1400 K in 9 ps and then to 100 K, and relaxed it. r²SCAN at 500 eV (PAW, Γ point, dipole correction) then relaxed it for up to 12 steps, towards 0.12 eV/Å. Atoms tagged 0 stayed where the potentials put them, and those tagged 2 moved as one body. The undoped stacks' and crystalline oxides' values were calculated beforehand in the DFT code, with the same PAW files. A threshold shift is the vacuum step of a blank, which is the same stack with a layer of HfO₂, less this stack's.", "check_against_measurements": "This method missed its check: for six elements, differences between mean shifts were 0.32 V off, where 0.25 was allowed and predicting no change gives 0.44. That supports a large change's direction, and not its size. The other quantities are unchecked. Measured with Al alone, in other stacks: +40 mV for each 10¹⁴/cm² (Suarez-Segovia et al., IEEE Electron Device Letters), and +0.12 V for 0.56 nm of its oxide (Zheng et al., IEEE Transactions on Electron Devices, 2022). No measured shift was compared for Ce.", "limits": "There is no silicon channel, gate metal or fixed charge, and the layer was put at the interface by hand. The potentials have no explicit long-range electrostatics. PET-MAD's energies favour large dipoles more than r²SCAN's do, so it probably exaggerates differences between layers. The slab's free faces can set its gap. The melt's height is fixed by an assumed volume for each oxide, which the added thickness mostly repeats.", "note": "This is one small glass. Its step scatters from glass to glass by 0.6 to 1.2 V, depending on the layer, so only the mean of many is a prediction. A state's shares are as the DFT code divides it among the atoms, and another division would give other shares.", "zero_of_the_shifts": "The blank only adds HfO₂ to HfO₂, which should shift nothing, yet its vacuum step lies 0.26 ± 0.05 V from that of the stack with no layer, for an unknown cause. So the zero of these shifts is unsure by about that much, and those from the blank were mostly more negative than the measured ones.", "threshold_shift_of_all_cells_V": {"mean": -0.369, "standard_error": 0.062, "cells": 121, "mean_from_the_stack_with_no_layer": -0.102}, "r2SCAN": {"vacuum_step_hafnia_less_silica_eV": -0.17, "slab_gap_eV": 1.011, "highest_filled_state_shares": {"O": 0.95, "Si": 0.0, "Hf": 0.04, "Ce": 0.0, "Al": 0.0}, "lowest_empty_state_shares": {"O": 0.03, "Si": 0.0, "Hf": 0.0, "Ce": 0.97, "Al": 0.0}, "threshold_shift_V": -1.125, "largest_force_left_eV_per_angstrom": 0.094, "dopants": {"Al": {"effective_coordination_number": 4.8, "oxygen_bond_angstrom": 1.822, "share_of_its_oxygens_on_Si": 0.3, "share_of_its_oxygens_on_Hf": 0.8}, "Ce": {"effective_coordination_number": 4.88, "oxygen_bond_angstrom": 2.23, "share_of_its_oxygens_on_Si": 0.59, "share_of_its_oxygens_on_Hf": 0.59}}, "Si_O_Si_bridges": 38, "oxygens_on_one_Si": 21, "O_O_bonds": 0}, "structure_from_the_learned_potentials": {"cell_angstrom": [10.5, 10.5, 29.0], "elements": "O O Si O O O O Si O O O Si O O O Si O Si Si O O O O O O O Si O Si Si O O O Si O O Si O Si O Si O O O O Si O O Si O Si O O O O Si O O Si O O Si Si O O Si Si O Si Si O O O O Hf O O O O O O O O O Hf Hf O Hf Hf O O Hf O Hf O O O Hf O Hf Hf O O O O O O Hf Hf O O O Hf Hf O O Hf O Hf O O Hf O O O Hf O O O O Hf Hf O Hf O O O Hf O O O O Hf Hf O O O O O O Ce Al O O O Ce Ce O O O Ce O Al Ce Ce O O", "tags": "10001001100001100100101100100110101011111001100111110011100001001111001122121112221222121112211211212121222122111212121122221221111222112111212111111111111111111111111", "positions_angstrom": [[3.818, 0.789, 9.813], [10.329, 9.98, 5.326], [3.38, 1.358, 6.029], [6.757, 5.049, 8.222], [1.138, 9.637, 9.579], [6.169, 8.656, 5.525], [4.841, 9.188, 7.708], [4.79, 8.289, 9.121], [7.47, 9.993, 13.899], [3.032, 5.545, 5.1], [8.821, 7.913, 5.402], [7.364, 7.682, 6.069], [7.902, 3.769, 6.254], [6.251, 8.658, 9.787], [5.133, 1.51, 17.972], [0.332, 0.782, 6.144], [10.494, 8.426, 7.434], [3.936, 4.262, 16.676], [10.331, 9.633, 8.523], [9.469, 2.91, 8.25], [8.857, 4.464, 10.306], [4.723, 3.605, 8.85], [4.713, 6.593, 8.977], [6.231, 5.157, 10.632], [10.488, 4.592, 6.546], [1.016, 7.548, 5.135], [10.038, 3.66, 9.576], [3.54, 8.05, 5.763], [9.413, 3.357, 6.689], [5.695, 7.534, 15.506], [1.854, 3.145, 12.552], [0.295, 0.471, 7.747], [0.11, 2.532, 10.613], [10.304, 8.426, 5.804], [4.53, 0.03, 12.661], [1.853, 0.997, 5.708], [2.61, 10.21, 10.171], [7.829, 1.914, 14.981], [0.344, 7.93, 14.917], [5.824, 2.952, 13.088], [1.628, 2.311, 11.212], [9.912, 2.078, 5.822], [6.963, 6.157, 5.765], [8.22, 6.971, 10.059], [0.719, 4.673, 9.009], [3.625, 4.202, 5.867], [1.872, 6.428, 7.266], [3.529, 8.824, 10.038], [7.714, 8.23, 9.206], [2.539, 2.894, 9.985], [5.464, 5.088, 9.203], [1.898, 0.645, 11.42], [3.558, 1.579, 7.636], [3.666, 2.724, 5.177], [9.976, 8.515, 16.207], [3.725, 2.28, 9.078], [5.556, 3.826, 16.478], [4.324, 0.111, 5.562], [2.386, 6.914, 5.782], [5.187, 4.408, 6.234], [7.48, 7.823, 7.668], [2.077, 1.548, 16.632], [4.714, 9.126, 6.106], [2.556, 3.998, 7.09], [9.946, 0.343, 14.185], [7.816, 5.581, 10.832], [8.797, 3.211, 15.066], [9.86, 8.229, 13.597], [6.7, 4.818, 6.611], [1.29, 4.928, 7.502], [2.913, 2.937, 17.078], [8.903, 9.409, 9.304], [6.424, 5.606, 23.835], [1.174, 8.36, 22.075], [4.649, 0.446, 19.734], [1.166, 5.632, 21.883], [8.112, 1.86, 18.064], [2.95, 9.838, 20.328], [1.197, 4.088, 18.536], [4.678, 8.362, 22.063], [4.677, 0.387, 21.878], [6.425, 0.356, 23.831], [7.991, 5.857, 12.39], [2.922, 5.607, 23.829], [9.927, 9.48, 22.372], [8.173, 1.643, 23.468], [2.914, 1.731, 19.624], [8.173, 6.892, 23.465], [1.243, 0.363, 19.678], [7.642, 0.914, 11.83], [0.902, 1.454, 17.741], [4.674, 1.644, 23.462], [4.673, 3.11, 22.072], [4.656, 5.745, 19.838], [6.459, 1.744, 20.059], [9.924, 8.044, 23.9], [1.294, 9.347, 18.327], [8.148, 5.818, 19.707], [6.422, 8.047, 23.887], [6.44, 3.054, 18.509], [4.674, 6.897, 23.456], [6.497, 9.694, 20.102], [6.422, 2.797, 23.896], [6.233, 6.968, 19.743], [1.17, 3.108, 22.072], [9.921, 5.603, 23.835], [8.18, 8.357, 22.074], [6.602, 8.505, 18.342], [9.92, 4.226, 22.365], [9.921, 2.795, 23.892], [3.242, 5.737, 16.841], [9.844, 4.465, 20.17], [8.234, 0.604, 19.741], [2.921, 4.228, 22.365], [3.051, 6.9, 19.463], [2.928, 8.046, 23.886], [10.019, 8.299, 18.478], [9.928, 0.354, 23.844], [1.124, 5.764, 19.709], [2.87, 4.494, 20.344], [2.922, 2.796, 23.892], [2.927, 9.479, 22.361], [8.18, 0.381, 21.887], [4.675, 5.632, 21.879], [9.954, 6.953, 20.024], [1.172, 1.643, 23.464], [2.929, 0.355, 23.829], [8.122, 4.357, 18.295], [3.052, 0.238, 16.579], [6.393, 4.443, 20.184], [5.674, 4.253, 14.504], [6.424, 4.228, 22.366], [8.171, 3.103, 22.072], [1.171, 6.894, 23.464], [9.997, 1.701, 19.85], [8.22, 7.196, 18.202], [8.172, 5.631, 21.883], [9.848, 3.139, 18.405], [4.4, 4.179, 18.474], [4.983, 0.853, 15.042], [1.17, 0.385, 21.883], [9.974, 9.676, 20.211], [6.431, 9.479, 22.361], [6.173, 1.016, 13.319], [1.844, 8.502, 14.932], [0.93, 6.832, 17.949], [4.6, 9.477, 18.241], [7.307, 7.888, 15.398], [7.727, 4.473, 15.056], [4.524, 8.617, 15.175], [2.861, 7.841, 17.44], [4.913, 0.234, 16.764], [9.805, 3.564, 13.806], [6.51, 9.941, 16.721], [8.451, 9.71, 18.217], [1.28, 3.902, 14.496], [9.167, 10.302, 12.484], [0.227, 6.261, 14.878], [5.461, 7.232, 17.102], [5.703, 6.258, 14.46], [8.404, 10.315, 15.838], [9.887, 3.306, 16.285], [2.79, 3.339, 18.952], [3.244, 10.216, 14.21], [8.47, 6.464, 14.312], [1.722, 1.784, 15.07], [3.651, 4.154, 14.967]]}, "structure_after_r2SCAN": {"cell_angstrom": [10.5, 10.5, 29.0], "elements": "O O Si O O O O Si O O O Si O O O Si O Si Si O O O O O O O Si O Si Si O O O Si O O Si O Si O Si O O O O Si O O Si O Si O O O O Si O O Si O O Si Si O O Si Si O Si Si O O O O Hf O O O O O O O O O Hf Hf O Hf Hf O O Hf O Hf O O O Hf O Hf Hf O O O O O O Hf Hf O O O Hf Hf O O Hf O Hf O O Hf O O O Hf O O O O Hf Hf O Hf O O O Hf O O O O Hf Hf O O O O O O Ce Al O O O Ce Ce O O O Ce O Al Ce Ce O O", "tags": "10001001100001100100101100100110101011111001100111110011100001001111001122121112221222121112211211212121222122111212121122221221111222112111212111111111111111111111111", "positions_angstrom": [[3.86, 0.766, 9.796], [10.329, 9.98, 5.326], [3.38, 1.358, 6.029], [6.757, 5.049, 8.222], [1.155, 9.623, 9.556], [6.169, 8.656, 5.525], [4.841, 9.188, 7.708], [4.803, 8.276, 9.115], [7.72, 9.616, 13.876], [3.032, 5.545, 5.1], [8.821, 7.913, 5.402], [7.364, 7.682, 6.069], [7.902, 3.769, 6.254], [6.255, 8.653, 9.78], [5.262, 1.01, 17.875], [0.332, 0.782, 6.144], [10.494, 8.426, 7.434], [4.106, 3.772, 16.578], [10.331, 9.633, 8.523], [9.469, 2.91, 8.25], [8.87, 4.462, 10.281], [4.723, 3.605, 8.85], [4.726, 6.584, 8.971], [6.252, 5.149, 10.633], [10.488, 4.592, 6.546], [1.016, 7.548, 5.135], [10.056, 3.651, 9.574], [3.54, 8.05, 5.763], [9.413, 3.357, 6.689], [5.815, 7.122, 15.386], [1.972, 3.052, 12.532], [0.295, 0.471, 7.747], [0.143, 2.537, 10.608], [10.304, 8.426, 5.804], [4.789, -0.277, 12.56], [1.853, 0.997, 5.708], [2.638, 10.193, 10.137], [7.988, 1.559, 14.797], [0.585, 7.53, 14.848], [6.027, 2.609, 12.973], [1.654, 2.269, 11.186], [9.912, 2.078, 5.822], [6.963, 6.157, 5.765], [8.222, 6.976, 10.082], [0.732, 4.669, 9.008], [3.625, 4.202, 5.867], [1.872, 6.428, 7.266], [3.532, 8.798, 10.024], [7.716, 8.224, 9.209], [2.544, 2.86, 9.953], [5.472, 5.081, 9.212], [1.933, 0.607, 11.385], [3.558, 1.579, 7.636], [3.666, 2.724, 5.177], [10.104, 7.97, 16.099], [3.749, 2.266, 9.076], [5.724, 3.363, 16.349], [4.324, 0.111, 5.562], [2.386, 6.914, 5.782], [5.187, 4.408, 6.234], [7.48, 7.823, 7.668], [2.222, 1.081, 16.478], [4.714, 9.126, 6.106], [2.556, 3.998, 7.09], [10.17, -0.113, 14.362], [7.837, 5.569, 10.84], [8.94, 2.859, 14.929], [10.143, 7.804, 13.503], [6.7, 4.818, 6.611], [1.29, 4.928, 7.502], [3.06, 2.455, 16.956], [8.909, 9.391, 9.289], [6.572, 5.058, 23.71], [1.322, 7.812, 21.949], [4.78, -0.089, 19.618], [1.314, 5.084, 21.758], [8.274, 1.294, 17.888], [3.091, 9.298, 20.185], [1.345, 3.561, 18.406], [4.826, 7.813, 21.937], [4.825, -0.162, 21.752], [6.573, -0.193, 23.705], [8.053, 5.789, 12.399], [3.07, 5.059, 23.704], [10.075, 8.931, 22.247], [8.321, 1.094, 23.342], [3.045, 1.201, 19.484], [8.321, 6.343, 23.339], [1.39, -0.167, 19.559], [7.922, 0.557, 11.819], [1.026, 0.957, 17.563], [4.822, 1.096, 23.336], [4.821, 2.562, 21.947], [4.808, 5.219, 19.733], [6.645, 1.221, 19.934], [10.072, 7.496, 23.774], [1.414, 8.85, 18.17], [8.291, 5.271, 19.589], [6.57, 7.499, 23.761], [6.592, 2.527, 18.392], [4.822, 6.348, 23.331], [6.633, 9.161, 19.96], [6.57, 2.248, 23.771], [6.379, 6.433, 19.596], [1.318, 2.559, 21.946], [10.069, 5.054, 23.71], [8.328, 7.808, 21.949], [6.761, 7.98, 18.217], [10.067, 3.678, 22.239], [10.069, 2.246, 23.767], [3.374, 5.228, 16.731], [9.991, 3.917, 20.034], [8.382, 0.067, 19.633], [3.069, 3.68, 22.239], [3.209, 6.373, 19.353], [3.076, 7.498, 23.76], [10.161, 7.747, 18.387], [10.076, -0.194, 23.718], [1.276, 5.221, 19.6], [3.019, 3.952, 20.212], [3.07, 2.248, 23.766], [3.075, 8.931, 22.236], [8.328, -0.168, 21.761], [4.823, 5.083, 21.754], [10.091, 6.402, 19.918], [1.32, 1.095, 23.338], [3.077, -0.193, 23.703], [8.27, 3.812, 18.172], [3.21, -0.213, 16.442], [6.535, 3.908, 20.053], [5.817, 3.888, 14.394], [6.572, 3.68, 22.241], [8.319, 2.555, 21.947], [1.319, 6.345, 23.338], [10.143, 1.161, 19.715], [8.37, 6.654, 18.071], [8.32, 5.083, 21.758], [10.002, 2.61, 18.291], [4.555, 3.659, 18.35], [5.201, 0.469, 14.971], [1.318, -0.164, 21.758], [10.134, 9.131, 20.088], [6.579, 8.931, 22.236], [6.442, 0.689, 13.261], [2.055, 8.141, 14.904], [1.086, 6.313, 17.858], [4.722, 8.974, 18.106], [7.428, 7.467, 15.321], [7.861, 4.115, 14.955], [4.723, 8.282, 15.074], [3.001, 7.379, 17.369], [5.066, -0.257, 16.655], [9.96, 3.288, 13.718], [6.673, 9.488, 16.67], [8.608, 9.162, 18.121], [1.448, 3.595, 14.541], [9.416, 9.927, 12.558], [0.533, 5.85, 14.803], [5.568, 6.77, 16.964], [5.752, 5.879, 14.33], [8.595, 9.986, 15.884], [10.019, 2.885, 16.161], [2.939, 2.814, 18.824], [3.485, 9.878, 14.09], [8.717, 6.104, 14.356], [1.917, 1.386, 14.918], [3.809, 3.688, 14.864]]}, "run_times": ["melt and quench of 2 cells with the learned potential PET-MAD, 64 runs (167 atoms): 2,063 to 5,557 s each on 4 vCPUs (AMD EPYC, Intel Xeon).", "r²SCAN relaxation, 128 runs (167 atoms): 404 to 10,695 s each on 16 vCPUs (AMD EPYC, Intel Xeon).", "HSE06 single point, 3 runs (167 atoms): 471 to 1,102 s each on 16 vCPUs (AMD EPYC, Intel Xeon)."]}